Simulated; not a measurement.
{"formula": "CePt2Si2", "space_group": "P4/nmm", "property": "band gap", "method": {"name": "HSE06, without phonons or spin–orbit coupling", "program": "dft", "known_error": "In our tests HSE06 closed several narrow gaps, of up to 0.3 eV, and an optical one of 0.75 eV. A zero can also be false where the real crystal has a lower symmetry."}, "notes": ["The remaining notes are on the crystal's structure and ground state.", "r²SCAN leaves the 4f electron of trivalent Ce at the Fermi level, which can make an insulator a metal. A partly filled 4f shell has several states in r²SCAN, and a calculation can end in one that is up to 0.1 eV per atom above the lowest.", "r²SCAN can give a metal moments that are too large, or that the real one lacks, and can choose the wrong order."], "structure": {"origin_choice": 2, "cell": {"a": 4.271, "c": 9.774}, "sites": [["Ce", "2c", 0.25, 0.25, 0.2561], ["Pt", "2a", 0.75, 0.25, 0], ["Pt", "2c", 0.25, 0.25, 0.6208], ["Si", "2b", 0.75, 0.25, 0.5], ["Si", "2c", 0.25, 0.25, 0.8695]], "relaxed_in": "r²SCAN", "starting_structure": "a calculated one from the Materials Project"}, "values": {"band_gap_eV": 0.0}, "measured": ["Measured: band gap 0 eV (CaBe2Ge2 type, a metal, no gap)."], "ground_state": {"method": "r²SCAN", "program": "dft", "energy_above_hull_meV_per_atom": 0, "band_gap_eV": 0.0, "band_gap_with_spin_orbit_eV": 0.0, "magnetic_order": "antiferromagnetic"}, "run_times": {"this_property": ["HSE06 single point with band energies, 2 runs (20 atoms, 75 k-points, bands at 16 k-points, spin-polarised): 16 to 23 min each on 32 vCPUs (AMD EPYC).", "PBEsol+U single point, 2 runs (20 atoms, 8 k-points, spin-polarised): 19 to 24 s each on 4 vCPUs (AMD EPYC).", "PBEsol+U search for the lowest filling of the orbitals (20 atoms, 8 k-points, spin-polarised, light settings): 43 s on 4 vCPUs (AMD EPYC).", "Together these used 21 vCPU-hours."]}}